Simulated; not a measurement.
{"material": "amorphous Be₂In₂O₅ on GaN", "family": "amorphous insulators on GaN and silicon carbide", "design": {"channel": "GaN", "host": "In", "guest": "Be", "share": 0.5, "nitrogen": 0}, "what": "one cell of amorphous Be₂In₂O₅", "formula": "Be28In28O70", "method": "Quenched from the melt with the learned potential PET-MAD, which also gave the vibrations, and relaxed with its cell in r²SCAN (our DFT code). The gap with vibrations is from one snapshot, so its difference from the gap at rest is noisy. A gap is at Γ. It passes over one filled level for every 20 anions, and up to as many empty ones that are spread over fewer than ten atoms. The optical permittivity is from r²SCAN in VASP.", "check_against_measurements": {"summary": "Barriers for holes were compared with 18 photoemission values from three groups, mostly of simple oxides on GaN. A change of insulator within one group's values was 0.63 eV off, against 1.03 eV for predicting no change, but among the metal oxides alone it was hardly better than predicting no change. Barriers for electrons failed the same check (1.6 eV off, no better than no change), and oxynitrides, the interface's own dipole and the other properties are unchecked.", "properties": {"barrier for holes": {"bar": "missed, with an error in a change of 0.63 eV, where 0.5 was allowed and predicting no change gives 1.03", "least_change_taken_as_resolved": "0.65 eV"}}, "failed": {"barrier for electrons": "an error in a change of 1.63 eV, against a bar of 0.50 and 1.60 for predicting no change"}}, "known_limit": "Against 12 measured cases on GaN and SiC, ten of this method's conduction edges were within about 0.8 eV, as often high as low. MgO's was about 3 eV too low, and that of an oxide of Al and Ti 1.5 eV too high. So a change in the barrier for electrons between insulators was no better than predicting none.", "caveats": ["By our own rule, a cell is partly crystallised if its cations' strongest Bragg peak is over half a perfect crystal's. Glassy ones have 0.15 to 0.4 of it, and some lie between.", "The hybrid's gaps of these glasses can miss those of real films by about 2 eV either way. Silica's is 9.9 eV against a measured 8.9 (Afanas'ev and Stesmans, 2000), and MgO's barriers on GaN are 2.3 eV for holes and 0.1 for electrons, against a measured 1.2 and 2.8 (Supardan and colleagues, 2019)."], "quench_ps": 14.4, "partly_crystallised": false, "density_g_cm3": 5.087, "optical_permittivity_zz": 3.559, "gap_ev": {"r2scan": 2.17, "hse06": 3.214, "dielectric_dependent_pbe0": 4.243, "dielectric_dependent_pbe0_with_vibrations": 4.045}, "cations": {"Be": {"anions_around": 3.536, "median_bond_angstrom": 1.598}, "In": {"anions_around": 5.357, "median_bond_angstrom": 2.16}}, "largest_force_left_ev_angstrom": 0.036, "structure_from_learned_potential": {"lattice_angstrom": [[11.453, 0.0, 0.0], [0.0, 11.453, 0.0], [0.0, 0.0, 11.453]], "sites_fractional": [["In", 0.8928, 0.3512, 0.4889], ["O", 0.8648, 0.1719, 0.419], ["O", 0.6017, 0.1231, 0.3115], ["O", 0.0534, 0.0113, 0.3977], ["O", 0.588, 0.0557, 0.7309], ["O", 0.4031, 0.3452, 0.9197], ["O", 0.2082, 0.1991, 0.3457], ["In", 0.7597, 0.1958, 0.2584], ["O", 0.3262, 0.7348, 0.6693], ["In", 0.4375, 0.4147, 0.2448], ["O", 0.5591, 0.4803, 0.3625], ["O", 0.7454, 0.9386, 0.375], ["O", 0.065, 0.1896, 0.8401], ["O", 0.4274, 0.8009, 0.9928], ["Be", 0.6144, 0.5625, 0.1251], ["O", 0.714, 0.2328, 0.0754], ["In", 0.5678, 0.984, 0.4295], ["Be", 0.5805, 0.118, 0.8525], ["In", 0.0641, 0.6049, 0.0162], ["In", 0.6308, 0.6858, 0.5996], ["O", 0.2432, 0.3307, 0.7289], ["In", 0.5982, 0.7815, 0.0456], ["In", 0.3797, 0.9602, 0.9204], ["Be", 0.7633, 0.2003, 0.9379], ["In", 0.2089, 0.9296, 0.6709], ["In", 0.7002, 0.1983, 0.6712], ["Be", 0.0638, 0.849, 0.8521], ["In", 0.2709, 0.1616, 0.1633], ["O", 0.2401, 0.5793, 0.9426], ["Be", 0.308, 0.4073, 0.6243], ["Be", 0.3573, 0.9239, 0.2902], ["Be", 0.1321, 0.8893, 0.3823], ["In", 0.2642, 0.0731, 0.4591], ["O", 0.405, 0.192, 0.7128], ["In", 0.0452, 0.2541, 0.0165], ["In", 0.1335, 0.9308, 0.0934], ["Be", 0.0003, 0.6893, 0.4124], ["O", 0.8242, 0.4969, 0.8205], ["O", 0.4644, 0.8618, 0.3443], ["O", 0.5767, 0.2602, 0.5548], ["In", 0.0224, 0.171, 0.3034], ["O", 0.8842, 0.8185, 0.4972], ["Be", 0.7974, 0.5857, 0.09], ["O", 0.463, 0.623, 0.5228], ["In", 0.0643, 0.3559, 0.7597], ["O", 0.7877, 0.7386, 0.7113], ["Be", 0.2585, 0.3153, 0.3983], ["O", 0.6886, 0.7025, 0.4151], ["O", 0.0888, 0.1096, 0.1413], ["O", 0.2115, 0.3158, 0.0715], ["In", 0.9492, 0.0613, 0.7971], ["Be", 0.3933, 0.3321, 0.7812], ["O", 0.5924, 0.4263, 0.1457], ["Be", 0.1905, 0.7527, 0.2582], ["Be", 0.455, 0.0607, 0.6791], ["O", 0.0019, 0.9243, 0.9556], ["O", 0.772, 0.3737, 0.3266], ["O", 0.869, 0.2886, 0.9376], ["O", 0.3818, 0.058, 0.2868], ["In", 0.3364, 0.666, 0.0902], ["O", 0.3358, 0.4806, 0.1081], ["O", 0.1986, 0.1091, 0.6311], ["Be", 0.3419, 0.6265, 0.5862], ["Be", 0.4852, 0.1385, 0.2561], ["O", 0.269, 0.4075, 0.3049], ["O", 0.3912, 0.9465, 0.7316], ["O", 0.0259, 0.3484, 0.3715], ["In", 0.798, 0.6675, 0.8793], ["Be", 0.43, 0.8147, 0.7109], ["Be", 0.1111, 0.5344, 0.5689], ["In", 0.8311, 0.9435, 0.0298], ["O", 0.2701, 0.0329, 0.0344], ["O", 0.676, 0.6149, 0.0113], ["O", 0.0542, 0.6511, 0.5382], ["O", 0.517, 0.6539, 0.1638], ["In", 0.4814, 0.6808, 0.3448], ["O", 0.0965, 0.5046, 0.1639], ["O", 0.4433, 0.2384, 0.174], ["Be", 0.8867, 0.4281, 0.9249], ["O", 0.8956, 0.6737, 0.0356], ["In", 0.5423, 0.4386, 0.5432], ["O", 0.2454, 0.5302, 0.5938], ["O", 0.5491, 0.7725, 0.7398], ["In", 0.223, 0.6787, 0.8025], ["O", 0.8241, 0.0525, 0.6557], ["O", 0.7212, 0.8419, 0.9123], ["O", 0.4421, 0.075, 0.5358], ["In", 0.9431, 0.456, 0.2461], ["O", 0.2254, 0.8998, 0.4937], ["Be", 0.3091, 0.3965, 0.0035], ["O", 0.2066, 0.8621, 0.8489], ["O", 0.0255, 0.9113, 0.7207], ["Be", 0.2695, 0.2027, 0.6919], ["O", 0.8454, 0.0383, 0.1932], ["O", 0.8202, 0.3314, 0.654], ["Be", 0.7481, 0.8242, 0.4562], ["In", 0.8935, 0.0016, 0.4843], ["O", 0.3403, 0.3063, 0.5109], ["O", 0.8449, 0.4593, 0.0642], ["O", 0.0298, 0.4369, 0.9184], ["O", 0.7159, 0.8635, 0.1511], ["O", 0.5096, 0.085, 0.956], ["O", 0.6889, 0.5158, 0.6212], ["O", 0.6526, 0.8738, 0.5563], ["Be", 0.8257, 0.3222, 0.0699], ["Be", 0.2135, 0.4375, 0.1795], ["O", 0.308, 0.6783, 0.2722], ["Be", 0.7644, 0.9439, 0.2446], ["Be", 0.4455, 0.2185, 0.5677], ["O", 0.905, 0.6021, 0.359], ["Be", 0.7756, 0.4539, 0.7044], ["O", 0.9254, 0.278, 0.1639], ["O", 0.7298, 0.5772, 0.2205], ["O", 0.2263, 0.9001, 0.2635], ["In", 0.9567, 0.7474, 0.6497], ["O", 0.0381, 0.7083, 0.8223], ["O", 0.4307, 0.4275, 0.6872], ["In", 0.5443, 0.2791, 0.0176], ["O", 0.1607, 0.7491, 0.1051], ["In", 0.6891, 0.9022, 0.7384], ["Be", 0.7765, 0.6346, 0.3353], ["O", 0.652, 0.2337, 0.8538], ["O", 0.0293, 0.4319, 0.6043], ["Be", 0.6725, 0.4542, 0.2735], ["O", 0.8021, 0.0709, 0.9034], ["O", 0.0818, 0.7676, 0.3416]]}, "structure_after_r2scan": {"lattice_angstrom": [[11.501, 0.044, -0.254], [0.044, 11.525, -0.14], [-0.254, -0.14, 11.305]], "sites_fractional": [["In", 0.8945, 0.3502, 0.4906], ["O", 0.8714, 0.1723, 0.42], ["O", 0.6038, 0.1244, 0.3142], ["O", 0.0548, 0.0094, 0.3967], ["O", 0.5876, 0.0555, 0.7274], ["O", 0.402, 0.343, 0.9222], ["O", 0.2071, 0.1966, 0.3441], ["In", 0.7582, 0.1956, 0.2615], ["O", 0.3263, 0.7329, 0.671], ["In", 0.4378, 0.4135, 0.2453], ["O", 0.5621, 0.4798, 0.3646], ["O", 0.7439, 0.9421, 0.3781], ["O", 0.0643, 0.1917, 0.8386], ["O", 0.4257, 0.7993, 0.9888], ["Be", 0.6126, 0.5608, 0.1235], ["O", 0.7168, 0.2325, 0.0778], ["In", 0.5682, 0.9877, 0.4306], ["Be", 0.578, 0.1196, 0.8493], ["In", 0.062, 0.606, 0.0143], ["In", 0.6318, 0.6864, 0.5968], ["O", 0.2426, 0.3321, 0.7271], ["In", 0.5971, 0.7786, 0.0455], ["In", 0.3825, 0.9616, 0.922], ["Be", 0.7619, 0.1977, 0.9382], ["In", 0.2048, 0.9323, 0.6721], ["In", 0.7012, 0.1976, 0.6714], ["Be", 0.0634, 0.851, 0.8497], ["In", 0.2702, 0.1636, 0.164], ["O", 0.2354, 0.5801, 0.9386], ["Be", 0.3077, 0.4071, 0.6242], ["Be", 0.3599, 0.9261, 0.2857], ["Be", 0.134, 0.888, 0.3821], ["In", 0.2611, 0.0698, 0.4575], ["O", 0.4049, 0.1928, 0.7139], ["In", 0.0433, 0.2552, 0.0167], ["In", 0.1375, 0.9317, 0.0903], ["Be", 0.0088, 0.6889, 0.4083], ["O", 0.819, 0.4947, 0.8243], ["O", 0.4676, 0.8628, 0.3395], ["O", 0.5722, 0.2604, 0.5569], ["In", 0.0218, 0.1682, 0.3016], ["O", 0.8842, 0.8222, 0.4975], ["Be", 0.796, 0.5827, 0.0903], ["O", 0.4605, 0.6216, 0.522], ["In", 0.0663, 0.3575, 0.7611], ["O", 0.7891, 0.738, 0.7107], ["Be", 0.2565, 0.3146, 0.3974], ["O", 0.6905, 0.7034, 0.414], ["O", 0.0882, 0.109, 0.136], ["O", 0.2115, 0.3141, 0.069], ["In", 0.9482, 0.0612, 0.8013], ["Be", 0.3943, 0.333, 0.7828], ["O", 0.5894, 0.4259, 0.144], ["Be", 0.1926, 0.7531, 0.2546], ["Be", 0.453, 0.0595, 0.6779], ["O", 0.9993, 0.9246, 0.9533], ["O", 0.7735, 0.3737, 0.3286], ["O", 0.8661, 0.2856, 0.9383], ["O", 0.3848, 0.0587, 0.2839], ["In", 0.3363, 0.6648, 0.0861], ["O", 0.3326, 0.4806, 0.1081], ["O", 0.1965, 0.1097, 0.6301], ["Be", 0.3411, 0.6254, 0.5851], ["Be", 0.4861, 0.1386, 0.2557], ["O", 0.2712, 0.4025, 0.3027], ["O", 0.3904, 0.9473, 0.7313], ["O", 0.0302, 0.3484, 0.3789], ["In", 0.7905, 0.6656, 0.8783], ["Be", 0.4296, 0.8152, 0.7101], ["Be", 0.1107, 0.5359, 0.5699], ["In", 0.8316, 0.9423, 0.0319], ["O", 0.2743, 0.0304, 0.0374], ["O", 0.6728, 0.6126, 0.0095], ["O", 0.0593, 0.6548, 0.5384], ["O", 0.5168, 0.6534, 0.1614], ["In", 0.4831, 0.6826, 0.3443], ["O", 0.0973, 0.5059, 0.1643], ["O", 0.4444, 0.238, 0.1741], ["Be", 0.8837, 0.4251, 0.9271], ["O", 0.8926, 0.6699, 0.0377], ["In", 0.5375, 0.4381, 0.5462], ["O", 0.2459, 0.5285, 0.5916], ["O", 0.551, 0.7745, 0.7368], ["In", 0.2241, 0.6836, 0.8021], ["O", 0.8243, 0.0559, 0.654], ["O", 0.7192, 0.84, 0.914], ["O", 0.4394, 0.0753, 0.5343], ["In", 0.9502, 0.4554, 0.2487], ["O", 0.2278, 0.8984, 0.4959], ["Be", 0.3084, 0.3898, 0.0053], ["O", 0.2061, 0.866, 0.8501], ["O", 0.0242, 0.9126, 0.7188], ["Be", 0.2688, 0.2036, 0.6926], ["O", 0.8456, 0.0384, 0.1987], ["O", 0.82, 0.3303, 0.6533], ["Be", 0.7477, 0.8273, 0.4575], ["In", 0.8982, 0.0029, 0.4854], ["O", 0.339, 0.3066, 0.5125], ["O", 0.8447, 0.4567, 0.0677], ["O", 0.0254, 0.4344, 0.9216], ["O", 0.7174, 0.8644, 0.151], ["O", 0.5124, 0.087, 0.9545], ["O", 0.6878, 0.5163, 0.6201], ["O", 0.6527, 0.8737, 0.5555], ["Be", 0.827, 0.3207, 0.0728], ["Be", 0.2138, 0.4388, 0.178], ["O", 0.3098, 0.6786, 0.2697], ["Be", 0.7643, 0.9459, 0.2476], ["Be", 0.4429, 0.2188, 0.5696], ["O", 0.9091, 0.6057, 0.3554], ["Be", 0.7748, 0.4516, 0.7031], ["O", 0.9295, 0.2782, 0.1661], ["O", 0.7283, 0.5746, 0.2205], ["O", 0.2275, 0.9017, 0.2647], ["In", 0.9546, 0.7454, 0.6484], ["O", 0.0399, 0.7111, 0.822], ["O", 0.4312, 0.4276, 0.6919], ["In", 0.5451, 0.2772, 0.0202], ["O", 0.1602, 0.7505, 0.1021], ["In", 0.6885, 0.9034, 0.7404], ["Be", 0.7789, 0.6358, 0.335], ["O", 0.6496, 0.2337, 0.8538], ["O", 0.0242, 0.4425, 0.6106], ["Be", 0.673, 0.4539, 0.2747], ["O", 0.8009, 0.0682, 0.9037], ["O", 0.0859, 0.7664, 0.3381]]}, "run_times": ["r²SCAN and HSE06 on the channel's crystal in our DFT code (4 atoms): 11 s on 16 vCPUs (Intel Xeon).", "melt, quench and vibrations of the glass with PET-MAD, 6 runs (126 atoms): 3,233 to 3,414 s each on 4 vCPUs (AMD EPYC).", "r²SCAN relaxation of the glass in our DFT code, 6 runs (126 atoms): 180 to 703 s each on 16 vCPUs (AMD EPYC, Intel Xeon).", "levels of the glass in our DFT code, once with HSE06 and twice with dielectric-dependent PBE0, 6 runs (126 atoms): 231 to 621 s each on 16 vCPUs (AMD EPYC, Intel Xeon).", "melt and quench of the insulator on the channel with PET-MAD, 10 runs (312 atoms): 873 to 2,025 s each on 16 vCPUs (AMD EPYC, Intel Xeon).", "r²SCAN relaxation of the stack in our DFT code, 10 runs (402 atoms): 363 to 911 s each on 16 vCPUs (AMD EPYC, Intel Xeon)."]}